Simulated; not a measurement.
{"material": "amorphous Al₄₂Si₃₃Sr₂₅ oxide", "family": "silicate glasses and oxynitrides", "design": {"base": "Al", "second": "Si", "second_percent": 33, "third": "Sr", "third_percent": 25, "fourth": null, "fourth_percent": 0, "nitrogen": 0}, "nominal_atomic_percent": {"Al": 16.54, "O": 60.63, "Si": 12.99, "Sr": 9.84}, "method": "One cell of this glass, which learned potentials quenched from the melt and DFT then relaxed. One cell's values scatter about the glass's. Springs kept the hot anions from pairing. So fast a quench leaves more disorder than a real glass has, and the composition may really crystallise or unmix. VASP then calculated the cells in r²SCAN+rVV10 at one k-point, without spin. A cell counts as relaxed if no force is over 0.15 eV/Å. A learned potential proposes how the ions follow a strain or a field, and directions in which it slides are pinned. That can leave one cell's modulus a fifth too high. The moduli are Voigt's averages, an upper bound. Neighbours are counted within 1.32 times the cation's usual distance to its three nearest anions, and their means are over the cations. The mean bond length averages each kind of bond's median. The formation energy is from the elements' crystals and molecules, whose runs had their own cutoff and k-meshes, with no correction. The electrons' responses are plain r²SCAN's. The spectrum is of independent electrons on a finer mesh, with the empty bands raised by HSE06's shift. Tauc's line is fitted where α is 30,000 to 200,000 per cm, and no gap is given where it ends well below the cells' lowest transitions. The index is at 633 nm, from ε∞ in a finite field, with that spectrum's dispersion.", "check_against_measurements": {"summary": "Against measurements on dense films and bulk glasses of oxides and oxynitrides, this method's mean error, and its root-mean-square error in a change, were: density 1% low and 5% (45 cases); Young's modulus 18% low and 21% (29 cases); index 1% high and 3% (34 cases); dielectric constant κ 3% low and 37% (76 cases); Tauc gap 13% low and 23% (31 cases, and 1 with no value). Over amorphous materials of all sorts, they were 1% high and 2% for 50 bond lengths, and 1% high and 13% for 53 coordination numbers. No formation energy or thermal conductivity was compared.", "properties": {"density": {"bar": "met", "least_change_taken_as_resolved": "12%"}, "Young's modulus": {"bar": "missed, with an error in a change of 21% (23% among films), against a bar of 11% and 64% for predicting no change", "least_change_taken_as_resolved": "26%"}, "refractive index": {"bar": "missed, with an error in a change of 4.1% among films, against a bar of 3.5% and 19% for predicting no change", "least_change_taken_as_resolved": "7%"}, "dielectric constant κ": {"bar": "missed, with an error in a change of 37% (45% among films), against a bar of 15% and 90% for predicting no change", "least_change_taken_as_resolved": "45%"}, "Tauc gap": {"bar": "missed, with an error in a change of 23%, against a bar of 9% and 39% for predicting no change", "least_change_taken_as_resolved": "26%"}, "mean bond length": {"bar": "missed, with an error in a change of 2.7% among films, against a bar of 2% and 22% for predicting no change", "least_change_taken_as_resolved": "4%"}, "mean coordination number": {"bar": "missed, with an error in a change of 13% (15% among films), against a bar of 10% and 69% for predicting no change", "least_change_taken_as_resolved": "17%"}}}, "atoms_in_the_cell": {"Al": 16, "O": 59, "Si": 13, "Sr": 9}, "density_g_per_cm3": 3.039, "youngs_modulus_gpa": 65.44, "mean_coordination": 4.579, "mean_bond_length_angstrom": 1.995, "formation_energy_ev_per_atom": -3.176, "bulk_modulus_gpa": 45.42, "shear_modulus_gpa": 25.971, "failures": [], "structure_from_the_learned_potential": {"cubic_cell_side_angstrom": 11.182, "positions_angstrom": {"Al": [[3.49, 6.213, 7.961], [9.31, 0.273, 7.147], [8.213, 1.641, 2.466], [11.146, 9.875, 7.452], [2.555, 6.702, 1.152], [10.292, 4.016, 9.947], [4.643, 6.893, 3.253], [0.425, 4.9, 3.58], [3.992, 0.124, 10.112], [1.278, 7.788, 3.674], [10.927, 2.576, 1.33], [3.161, 1.815, 3.403], [7.734, 10.735, 4.86], [2.164, 4.776, 10.087], [9.47, 7.014, 3.612], [0.721, 5.689, 6.211]], "O": [[3.606, 4.925, 9.134], [8.062, 4.281, 7.792], [9.351, 2.625, 9.403], [6.955, 5.372, 9.977], [10.318, 8.337, 7.271], [2.35, 0.787, 2.236], [10.149, 10.835, 8.644], [5.611, 11.154, 2.54], [1.824, 6.213, 7.391], [7.666, 3.269, 2.495], [1.544, 9.474, 8.067], [3.609, 9.115, 6.354], [3.645, 7.844, 8.612], [3.786, 1.754, 9.58], [9.514, 5.581, 9.617], [5.693, 3.642, 6.015], [8.603, 1.866, 7.021], [10.716, 8.206, 2.945], [0.462, 10.353, 1.558], [2.473, 10.83, 10.932], [8.123, 7.216, 2.479], [9.949, 5.351, 3.248], [0.67, 6.455, 4.594], [4.191, 6.641, 1.616], [5.991, 10.547, 5.173], [8.159, 1.084, 4.162], [3.214, 4.268, 5.308], [8.077, 6.882, 7.775], [1.402, 9.253, 4.693], [3.971, 10.488, 8.528], [10.312, 5.807, 6.878], [6.677, 2.252, 8.854], [4.684, 6.066, 6.669], [1.877, 1.952, 4.578], [6.913, 9.262, 1.269], [7.616, 0.611, 1.094], [3.543, 3.313, 2.642], [8.226, 10.293, 6.455], [1.645, 8.07, 1.855], [10.571, 8.479, 0.138], [0.626, 1.411, 0.272], [10.857, 11.151, 6.277], [0.853, 3.374, 2.485], [2.327, 2.536, 7.073], [0.75, 4.029, 9.393], [9.944, 1.439, 2.154], [5.281, 5.59, 4.221], [8.804, 7.261, 5.25], [5.871, 8.139, 3.522], [0.711, 4.1, 5.309], [3.696, 10.166, 3.935], [4.51, 1.372, 4.414], [1.856, 5.5, 2.406], [3.16, 7.621, 4.112], [5.384, 10.947, 11.066], [1.843, 6.356, 10.808], [10.216, 3.872, 0.486], [8.103, 9.539, 3.636], [2.593, 3.859, 0.342]], "Si": [[5.017, 11.09, 4.026], [8.109, 2.714, 8.331], [7.225, 8.552, 2.712], [4.744, 4.84, 5.558], [3.003, 9.085, 4.869], [6.332, 10.795, 1.136], [0.162, 8.729, 1.477], [8.051, 5.555, 8.842], [2.318, 3.981, 1.901], [3.155, 9.217, 7.971], [1.603, 0.254, 0.935], [9.395, 7.115, 6.755], [2.06, 3.151, 5.651]], "Sr": [[7.822, 3.487, 4.967], [1.383, 1.629, 8.984], [4.797, 1.688, 7.246], [0.24, 7.223, 9.283], [5.196, 3.561, 10.362], [0.119, 0.268, 3.989], [9.596, 11.028, 10.997], [6.287, 8.095, 6.139], [8.257, 5.127, 1.163]]}}, "structure_relaxed_by_dft": {"cubic_cell_side_angstrom": 11.139, "positions_angstrom": {"Al": [[3.49, 6.197, 7.943], [9.267, 0.291, 7.113], [8.168, 1.632, 2.445], [11.111, 9.849, 7.391], [2.554, 6.684, 1.127], [10.259, 4.012, 9.901], [4.64, 6.848, 3.236], [0.402, 4.851, 3.6], [3.962, 0.118, 10.068], [1.288, 7.71, 3.652], [10.892, 2.572, 1.33], [3.19, 1.832, 3.375], [7.703, 10.696, 4.839], [2.157, 4.745, 10.026], [9.423, 6.96, 3.607], [0.719, 5.646, 6.219]], "O": [[3.61, 4.893, 9.094], [8.004, 4.293, 7.77], [9.301, 2.632, 9.375], [6.907, 5.389, 9.962], [10.285, 8.314, 7.23], [2.395, 0.815, 2.188], [10.132, 10.813, 8.596], [5.56, 11.076, 2.503], [1.821, 6.197, 7.389], [7.587, 3.248, 2.432], [1.549, 9.451, 8.014], [3.613, 9.056, 6.326], [3.654, 7.823, 8.603], [3.73, 1.755, 9.581], [9.473, 5.575, 9.593], [5.665, 3.619, 6.021], [8.555, 1.882, 6.985], [10.684, 8.12, 2.922], [0.473, 10.323, 1.587], [2.452, 10.73, 10.878], [8.094, 7.171, 2.466], [9.879, 5.286, 3.277], [0.677, 6.396, 4.601], [4.187, 6.587, 1.598], [5.965, 10.472, 5.138], [8.086, 1.097, 4.141], [3.19, 4.274, 5.303], [8.04, 6.89, 7.767], [1.378, 9.177, 4.685], [3.972, 10.468, 8.472], [10.263, 5.776, 6.869], [6.635, 2.251, 8.844], [4.678, 6.063, 6.648], [1.91, 1.931, 4.556], [6.884, 9.194, 1.243], [7.595, 0.586, 1.089], [3.548, 3.351, 2.648], [8.172, 10.26, 6.447], [1.661, 8.054, 1.836], [10.533, 8.482, 0.128], [0.622, 1.401, 0.267], [10.801, 11.123, 6.222], [0.854, 3.355, 2.503], [2.353, 2.488, 7.055], [0.749, 4.003, 9.32], [9.903, 1.443, 2.158], [5.276, 5.546, 4.2], [8.749, 7.232, 5.233], [5.848, 8.107, 3.511], [0.697, 4.046, 5.325], [3.641, 10.159, 3.937], [4.539, 1.388, 4.38], [1.821, 5.505, 2.39], [3.162, 7.577, 4.082], [5.369, 10.891, 10.991], [1.834, 6.329, 10.746], [10.207, 3.881, 0.486], [8.088, 9.513, 3.604], [2.558, 3.846, 0.341]], "Si": [[4.995, 11.042, 4.001], [8.058, 2.723, 8.299], [7.202, 8.51, 2.698], [4.731, 4.824, 5.551], [2.985, 9.036, 4.848], [6.308, 10.729, 1.111], [0.17, 8.7, 1.478], [8.005, 5.561, 8.824], [2.307, 3.986, 1.902], [3.16, 9.186, 7.935], [1.61, 0.249, 0.924], [9.353, 7.09, 6.733], [2.07, 3.123, 5.643]], "Sr": [[7.764, 3.501, 4.902], [1.337, 1.597, 8.928], [4.786, 1.673, 7.252], [0.24, 7.237, 9.256], [5.176, 3.549, 10.367], [0.158, 0.282, 3.961], [9.564, 10.976, 10.945], [6.256, 8.102, 6.17], [8.206, 5.107, 1.126]]}}, "run_times": ["melt and quench on the learned potential PET-MAD-S 1.6 (with VASP's single points, to correct its pressure), 6 runs (97 to 104 atoms): 6,345 to 15,349 s each on 4 vCPUs (AMD EPYC).", "r²SCAN+rVV10 relaxation in VASP, 6 runs (97 to 104 atoms): 353 to 984 s each on 16 vCPUs (AMD EPYC, Intel Xeon).", "r²SCAN response to a field in VASP, 4 runs (99 to 104 atoms): 650 to 1,963 s each on 16 vCPUs (AMD EPYC, Intel Xeon).", "r²SCAN+rVV10 force constants in VASP, 4 runs (99 to 104 atoms): 605 to 729 s each on 16 vCPUs (AMD EPYC, Intel Xeon).", "r²SCAN+rVV10 elastic constants in VASP, 6 runs (97 to 104 atoms): 835 to 1,084 s each on 16 vCPUs (AMD EPYC, Intel Xeon).", "HSE06 levels in VASP, 4 runs (99 to 104 atoms): 130 to 241 s each on 16 vCPUs (AMD EPYC, Intel Xeon).", "r²SCAN optical spectrum in VASP, 4 runs (99 to 104 atoms): 412 to 779 s each on 16 vCPUs (AMD EPYC, Intel Xeon)."]}